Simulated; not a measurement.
{"formula": "CoRh4Pt5", "space_group": "Pmmm", "property": "magnetic ground state among collinear orders", "method": {"name": "r²SCAN", "program": "dft", "known_error": "On metals of V to Ni other than oxides and halides in our tests, it told rightly whether a magnet has a net moment or is an antiferromagnet in 82 of 96, made strong magnets' net moments 14% too large on average, and gave moments to 13 of 22 that have no magnetic order. Its competing phases and elements may have used any of our builds. Put on one zero, their energies agreed within 0.13 meV per atom in nine of ten, but about one magnetic run in fifty ended in another state."}, "notes": ["The moments are spins alone, and a site's is that within a sphere whose radius is about 0.4 of its atom's shortest bond.", "A label such as Rh1 counts that element's sites, in the structure's order.", "The values with spin–orbit coupling rest on a further run, with no atom moved and the spins started along c. All the others leave it out.", "r²SCAN puts the magnetic metals Cr, Fe and Co too low in energy beside many of their compounds, so one that has been made can seem unstable, most of all where that element is among its competing phases.", "Plain r²SCAN's moments in the antiferromagnetic metals that we tested were about right where the measured ones are large, but 1 to 2 μB too high where those are about 2 μB or less. Plain r²SCAN also gives moments, small or large, to many metals that have no magnetic order.", "The magnetic orders were compared without spin–orbit coupling, which is strong on Rh, and can change which is lowest."], "caution": "Some of these results are doubtful; see the notes after them.", "structure": {"cell": {"a": 2.723, "b": 3.869, "c": 13.623}, "sites": [["Co", "1a", 0, 0, 0], ["Rh", "2q", 0, 0, 0.1973], ["Rh", "2q", 0, 0, 0.3994], ["Pt", "1h", 0.5, 0.5, 0.5], ["Pt", "2t", 0.5, 0.5, 0.0964], ["Pt", "2t", 0.5, 0.5, 0.2972]], "relaxed_in": "r²SCAN", "starting_structure": "a calculated one from the Alexandria database"}, "values": {"magnetic_order": "antiferromagnetic", "kind_of_order_is_decided_in_this_method": true, "net_moment_μB_per_formula_unit": 0.0, "site_moments_μB": {"Co": [2.28, -2.28], "Rh1": [0.74, -0.74], "Rh2": [0.1, -0.1], "Pt2": [0.38, -0.38], "Pt3": [0.22, -0.22]}, "with_spin_orbit": {"sizes_of_spin_moments_μB": {"Co": 2.26, "Rh": {"from": 0.07, "to": 0.56}, "Pt": {"from": 0.0, "to": 0.33}}}, "without_it_on_the_same_k_points": {"sizes_of_spin_moments_μB": {"Co": 2.28, "Rh": {"from": 0.06, "to": 0.71}, "Pt": {"from": 0.0, "to": 0.38}}}, "list_of_orders": [{"order": "parallel spins", "energy_meV_per_magnetic_atom": 0}, {"order": "the ground state's order (spins opposed in none of the Co–Co pairs at 2.72 Å, none at 3.87 Å and all at 13.64 Å)", "energy_meV_per_magnetic_atom": 0.1}, {"order": "spins opposed in none of the Co–Co pairs at 2.72 Å, half at 3.87 Å and all at 13.64 Å", "energy_meV_per_magnetic_atom": 33}, {"order": "spins opposed in none of the Co–Co pairs at 2.72 Å, all at 3.87 Å and none at 13.64 Å", "energy_meV_per_magnetic_atom": 40}, {"order": "spins opposed in all of the Co–Co pairs at 2.72 Å, none at 3.87 Å and none at 13.64 Å", "energy_meV_per_magnetic_atom": 94}]}, "ground_state": {"method": "r²SCAN", "program": "dft", "energy_above_hull_meV_per_atom": 27}, "notes_on_the_results": {"notes": ["By their coarse meshes of k-points, the list's energies can be several meV off.", "Spins are parallel out to 13.36 Å, and opposed in half of the Co–Co pairs at 13.62 Å and in all at 13.89 Å. The spins form alternating (001) layers, 13.6 Å apart.", "This is the lowest state found from 13 collinear starts. The list's distances and energies, per Co, are from rougher runs with fewer k-points, on the structure relaxed from parallel spins. With the two compared states relaxed and with the full k-points, this state lies 9.2 meV per Co below parallel spins. The list leaves out further states, from +55 up."]}}